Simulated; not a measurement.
{"formula": "LaCr2Si2C", "space_group": "P4/mmm", "property": "electric field gradients and quadrupole couplings", "method": {"name": "r²SCAN", "program": "dft", "known_error": "In our tests on 74 crystals, none a known magnet or with a U, 83 quadrupole couplings lay typically 10% from the measured ones, but small ones can be far off, and in four salts with nearly degenerate d orbitals Fe's Mössbauer splittings were mostly 1.6 to 3 times too large."}, "notes": ["The gradients are for atoms at rest. Vzz is the tensor's principal value of largest size. A coupling is the size of eQVzz/h, for the isotope's tabulated quadrupole moment Q (Stone, IAEA, INDC(NDS)-0833, 2021).", "The gradients are those of the magnetic state, whose order, uneven filling of the orbitals or slight distortion can give a site a gradient or an asymmetry that the structure's symmetry forbids. Where it makes a site's atoms differ, the largest is given. An NQR line leaves out the hyperfine field of that order, which would split it.", "The remaining notes are on the crystal's structure and ground state.", "r²SCAN puts the magnetic metals Cr, Fe and Co too low in energy beside many of their compounds, so one that has been made can seem unstable, most of all where that element is among its competing phases.", "r²SCAN can give a metal moments that are too large, or that the real one lacks, and can choose the wrong order."], "caution": "Some of these results are doubtful; see the notes after them.", "structure": {"cell": {"a": 4.017, "c": 5.572}, "sites": [["La", "1a", 0, 0, 0], ["Cr", "2e", 0, 0.5, 0.5], ["Si", "2h", 0.5, 0.5, 0.2287], ["C", "1b", 0, 0, 0.5]], "relaxed_in": "r²SCAN", "starting_structure": "a calculated one from the Materials Project"}, "values": {"sites": {"La": {"Vzz_1e21_V_per_m2": -7.32, "asymmetry": 0.0, "Vzz_axis": "along c (towards a neighbouring C)", "isotope": "139La", "quadrupole_coupling_size_MHz": 36.4, "highest_NQR_line_MHz": 7.81}, "Cr": {"Vzz_1e21_V_per_m2": -4.27, "asymmetry": 0.08, "isotope": "53Cr", "quadrupole_coupling_size_MHz": 15.5, "highest_NQR_line_MHz": 7.75}, "Si": {"Vzz_1e21_V_per_m2": 2.66, "asymmetry": 0.0}, "C": {"Vzz_1e21_V_per_m2": 2.27, "asymmetry": 0.0}}}, "ground_state": {"method": "r²SCAN", "program": "dft", "energy_above_hull_meV_per_atom": 26, "magnetic_order": "antiferromagnetic"}, "notes_on_the_results": {"notes": ["At Cr, Si and C, a coarser mesh of k-points may change the gradient by up to a quarter, or by 0.04 × 10²¹ V/m² where it is small."]}, "run_times": {"this_property": ["r²SCAN single point with electric field gradients, 2 runs (12 atoms, spin-polarised): 10 s (486 k-points) and 15 s (968 k-points) on 16 vCPUs (AMD EPYC)."]}}